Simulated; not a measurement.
{"formula": "Ba3CdTa2O9", "space_group": "P-3m1", "property": "point defect", "of": {"defect": "Ti on Ta's site"}, "method": {"name": "HSE06 supercell at one k-point, with the atoms held where r²SCAN left them after a search in PBEsol, and corrected for its size", "program": "VASP 6.6.1, with our DFT code for the band gap and the permittivities, and pydefect 0.10.1 for the correction"}, "notes": ["Charges from +1 to −2 were calculated, in a supercell of 90 atoms whose images lie 10.2 Å apart. There, at one mean-value k-point, away from Γ, VASP relaxed eleven defect structures with PBEsol, and then, with r²SCAN, the best at each charge that the defect held. A relaxation stops, often at its first step in the second functional, once it is predicted to gain under 4 meV more in the first or 8 meV in the second, and that gain is counted. One that runs out of steps may have up to 50 meV left. The size correction (after Kumagai and Oba) uses a static permittivity of 32 to 52 by axis.", "Where Ti has a partly filled d or f shell, its levels are less sure, since its structures and spins come from semilocal functionals, and a hybrid too can misplace such a shell.", "This Ti has no valence electron left to give once the defect's charge is −1, so at +1 the further holes are on the host's atoms. Only the nearest neighbours are listed, so longer bonds may be left out.", "In such a compound of Ta, HSE06's gap may be too wide as well as too narrow, and the levels' depths err with it.", "The remaining notes are on the crystal's structure and ground state.", "In a wide-gap oxide of Ti, V, Nb, Ta, Mo or W, the gap in r²SCAN is typically 0 to 15% below the measured edge of absorption, by our tests.", "With spin–orbit coupling a gap in r²SCAN is usually too narrow, so it needn't be nearer the real one than the gap without."], "values": {"host_band_gap_eV": 5.09, "stable_charges": [1, -1], "transition_levels": [{"charges": "+1/-1", "above_valence_band_eV": 1.26, "below_conduction_band_eV": 3.83}]}, "structure": {"cell": {"a": 5.885, "c": 7.273}, "sites": [["Ba", "1a", 0, 0, 0], ["Ba", "2d", "1/3", "2/3", 0.3369], ["Cd", "1b", 0, 0, 0.5], ["Ta", "2d", "1/3", "2/3", 0.832], ["O", "3e", 0.5, 0, 0], ["O", "6i", 0.1767, 0.8233, 0.6864]], "relaxed_in": "r²SCAN", "starting_structure": "a calculated one from the Materials Project"}, "ground_state": {"method": "r²SCAN", "program": "our DFT code", "energy_above_hull_meV_per_atom": 0, "magnetic_order": "none"}, "notes_on_the_results": {"notes": ["VASP then ran HSE06 on three of the defect's structures and on the perfect cell, with the atoms held. Those are the states that were stable in r²SCAN or might become so, with any other spin that lay lowest in PBEsol but that neither of the two could hold, and the hybrid hasn't tested any other charge. The valence-band top is the perfect cell's highest level, moved by r²SCAN's step from its k-point to the true top, and the gap of 5.1 eV is HSE06's by our DFT code. These values leave out spin–orbit coupling, which narrows the ground state's gap by 0.14 eV.", "As the Fermi level rises through the gap, the defect's charge goes from +1 to −1. (+1/−1) lies 1.26 eV above the valence-band top and 3.83 eV below the conduction-band bottom. It takes more than one electron at once (negative U), and there the charge 0 lies 0.38 eV higher.", "Counting from the valence-band top, the study from r²SCAN's energies, in the same gap, has (+1/−1) at 1.18 eV.", "At a charge of −1, it has 6 O at 1.85 to 2.19 Å, where Ta had 6 O at 1.92 to 2.09 Å. At a charge of +1, it has 6 O at 1.81 to 2.21 Å, where Ta had 6 O at 1.92 to 2.09 Å, and lies 0.3 Å off the site, and two O have formed a bond of 1.52 Å."], "on_the_method": {"known_error": "Only two deep acceptors' levels were checked, which were 0.06 and 0.13 eV deeper than measured."}}, "run_times": {"this_property": ["Our DFT code, r²SCAN single point (15 atoms, 4×4×4 k-mesh): 4 s on 4 vCPUs (AMD EPYC 9R45).", "Our DFT code, HSE06 single point with band energies (15 atoms, 36 k-points, bands at 3 k-points): 76 s on 16 vCPUs (Intel Xeon).", "Our DFT code, r²SCAN single point with band energies (15 atoms, 100 k-points, bands at 4 k-points): 16 s on 4 vCPUs (Intel Xeon).", "Our DFT code, r²SCAN DFPT Γ-point phonons, permittivity and Born charges with their ground state (15 atoms, 4×4×4 k-mesh, further k-points of its own for the field's response): 34 s on 16 vCPUs (AMD EPYC).", "pydefect, finite-size charge corrections, 12 runs: 2 to 3 s each on 4 vCPUs, summing to 29 s.", "Its runs, timed or not, include those on the perfect crystal, and the semilocal search for the defect's structures."]}}